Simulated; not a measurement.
{"material": "amorphous SiO₂/largely crystalline HfO₂ with an oxide layer of 75% Dy and 25% Zr", "family": "dipole layers between amorphous silica and largely crystalline hafnia", "design": {"dopant": "Dy", "codopant": "Zr", "share": 25}, "added_cations_1e14_per_cm2": {"Dy": 5.44, "Zr": 1.81}, "method": "Learned potentials made this structure. NEP89 quenched the two films, and PET-MAD relaxed them, and then, with every mass set to 25 u, melted the middle of the stack at 5000 K, held it at 3200 K for 4.5 ps, cooled it to 1400 K in 9 ps and then to 100 K, and relaxed it. r²SCAN in our DFT code at 500 eV (PAW, Γ point, dipole correction) then relaxed it for up to 12 steps, towards 0.12 eV/Å. Atoms tagged 0 stayed where the potentials put them, and those tagged 2 moved as one body. The undoped stacks' and crystalline oxides' values were calculated beforehand in our DFT code, with the same PAW files. A threshold shift is the vacuum step of a blank, which is the same stack with a layer of HfO₂, less this stack's. The learned potential is poor for open 4f shells, so it melted Y in place of Dy, and only the DFT relaxation tells the two apart. There Dy is trivalent, with its 4f electrons held in the core, so their levels are left out of the gap.", "check_against_measurements": "This method missed its check: for six elements, differences between mean shifts were 0.32 V off, where 0.25 was allowed and predicting no change gives 0.44. That supports a large change's direction, and not its size. The other quantities are unchecked. Measured with Dy alone, in other stacks: about −0.25 V from a 1 nm cap, of which an unknown share reached the interface (Van Elshocht et al., Journal of Vacuum Science and Technology B 27, 209, 2009). No measured shift was compared for Zr.", "limits": "There is no silicon channel, gate metal or fixed charge, and the layer was put at the interface by hand. The potentials have no explicit long-range electrostatics. PET-MAD's energies favour large dipoles more than r²SCAN's do, so it probably exaggerates differences between layers. The slab's free faces can set its gap. The melt's height is fixed by an assumed volume for each oxide, which the added thickness mostly repeats.", "note": "This is one small glass. Its step scatters from glass to glass by 0.6 to 1.2 V, depending on the layer, so only the mean of many is a prediction. A state's shares are as our DFT code divides it among the atoms, and another division would give other shares.", "caution": "Some of these results are doubtful; see the notes after them.", "zero_of_the_shifts": "The blank only adds HfO₂ to HfO₂, which should shift nothing, yet its vacuum step lies 0.26 ± 0.05 V from that of the stack with no layer, for an unknown cause. So the zero of these shifts is unsure by about that much, and those from the blank were mostly more negative than the measured ones.", "threshold_shift_of_all_cells_V": {"mean": -0.361, "standard_error": 0.074, "cells": 127, "mean_from_the_stack_with_no_layer": -0.1}, "r2SCAN": {"vacuum_step_hafnia_less_silica_eV": -0.934, "slab_gap_eV": 4.193, "highest_filled_state_shares": {"O": 0.96, "Si": 0.0, "Hf": 0.04, "Dy": 0.01, "Zr": 0.0}, "lowest_empty_state_shares": {"O": 0.33, "Si": 0.02, "Hf": 0.04, "Dy": 0.03, "Zr": 0.58}, "threshold_shift_V": -0.71, "largest_force_left_eV_per_angstrom": 0.167, "dopants": {"Dy": {"effective_coordination_number": 5.19, "oxygen_bond_angstrom": 2.279, "share_of_its_oxygens_on_Si": 0.29, "share_of_its_oxygens_on_Hf": 0.81}, "Zr": {"effective_coordination_number": 4.21, "oxygen_bond_angstrom": 2.02, "share_of_its_oxygens_on_Si": 0.44, "share_of_its_oxygens_on_Hf": 0.56}}, "Si_O_Si_bridges": 42, "oxygens_on_one_Si": 12, "O_O_bonds": 0}, "structure_from_the_learned_potentials": {"cell_angstrom": [10.5, 10.5, 29.0], "elements": "O Si Si O O Si Si O O Si O O Si O O O O O Si O O O O O O O O O Si O O Si O O O Si Si O O O Si O O O Si O O Si O O Si Si Si O Si O O O O Si O O Si Si Si O Si Si O O O O O O Hf O Hf Hf O O O O Hf Hf O Hf O O O O O O Hf Hf O O Hf Hf O O Hf O O Hf Hf O O O O Hf Hf O O Hf O O Hf O O O O O Hf O O Hf O Hf O Hf O O O O Hf O O O Hf O O O O Hf O O Dy Zr Zr Dy O Dy Dy O O O O O O O O O O Dy Dy", "tags": "011101000001011010001111010101010000000011110111101000111001010111011001112211222121221112221211221122122221111211211122121212111222221211221121111111111111111111111", "positions_angstrom": [[0.079, 10.281, 7.636], [9.255, 1.969, 10.838], [7.956, 5.726, 10.47], [9.333, 5.087, 11.109], [1.404, 2.57, 7.432], [7.221, 3.31, 9.022], [5.028, 10.358, 7.0], [2.867, 2.865, 5.322], [10.083, 4.404, 7.655], [9.795, 4.608, 6.044], [2.537, 8.238, 8.404], [8.652, 2.884, 9.629], [1.362, 2.436, 5.81], [4.342, 8.793, 13.398], [5.833, 0.079, 11.084], [9.0, 10.304, 5.476], [9.207, 8.838, 12.114], [5.268, 10.115, 8.579], [1.043, 3.939, 8.232], [8.203, 4.44, 5.693], [8.449, 9.47, 9.458], [6.508, 5.924, 11.332], [4.936, 0.544, 15.795], [0.325, 8.7, 10.046], [4.459, 1.349, 6.696], [1.85, 8.208, 12.563], [0.972, 0.906, 5.42], [5.65, 7.998, 10.05], [0.024, 10.211, 5.998], [5.628, 2.46, 12.555], [4.045, 9.175, 6.467], [6.283, 1.654, 11.347], [6.815, 3.069, 7.476], [0.403, 8.743, 5.477], [2.076, 5.134, 7.837], [9.358, 0.05, 8.688], [3.682, 5.298, 8.059], [0.218, 3.483, 5.283], [10.279, 6.094, 5.594], [7.656, 1.917, 5.357], [5.117, 6.533, 10.587], [3.618, 9.333, 10.845], [1.194, 4.985, 12.306], [0.913, 3.82, 9.846], [0.621, 7.326, 6.217], [4.348, 5.515, 9.558], [2.627, 4.378, 14.521], [5.065, 9.542, 10.084], [8.502, 7.185, 10.159], [2.228, 7.192, 6.006], [3.398, 8.339, 12.142], [4.264, 2.882, 6.168], [7.805, 0.562, 6.222], [8.265, 0.832, 7.767], [1.194, 4.793, 13.928], [6.137, 2.524, 9.954], [7.333, 4.937, 9.203], [6.435, 10.212, 6.218], [4.238, 3.925, 7.425], [0.474, 5.036, 10.86], [4.31, 6.599, 7.305], [1.101, 6.346, 10.079], [3.308, 7.849, 7.015], [3.681, 0.957, 16.72], [1.126, 7.66, 9.097], [10.021, 0.86, 9.932], [7.058, 3.302, 5.905], [9.266, 8.555, 10.516], [3.992, 6.855, 11.705], [5.545, 3.432, 5.288], [0.199, 7.421, 7.802], [7.893, 1.433, 11.667], [1.651, 7.725, 18.937], [6.98, 2.769, 18.652], [4.237, 3.812, 22.191], [0.355, 3.815, 23.665], [6.609, 9.145, 19.498], [0.982, 7.473, 16.855], [5.652, 5.567, 21.708], [3.123, 5.562, 21.903], [2.797, 0.311, 23.714], [9.642, 7.446, 20.012], [6.901, 2.061, 23.291], [2.284, 5.716, 19.375], [8.374, 5.562, 21.903], [6.902, 9.061, 23.291], [6.961, 7.171, 19.654], [0.147, 9.285, 17.582], [10.383, 1.597, 17.84], [8.046, 7.311, 23.715], [5.606, 3.815, 23.663], [5.65, 2.065, 21.706], [0.809, 0.389, 16.42], [1.652, 9.06, 23.293], [4.752, 3.864, 20.133], [7.851, 9.894, 17.887], [1.651, 5.561, 23.294], [4.238, 7.312, 22.192], [0.714, 8.931, 15.213], [10.348, 3.992, 14.44], [1.651, 2.061, 23.291], [0.356, 0.315, 23.664], [4.049, 7.172, 20.08], [9.489, 3.812, 22.191], [9.488, 7.314, 22.191], [0.355, 7.317, 23.667], [0.401, 2.066, 21.708], [1.996, 3.658, 19.346], [1.606, 0.174, 19.635], [9.135, 5.436, 15.284], [5.47, 5.741, 19.518], [3.124, 9.061, 21.903], [8.823, 4.319, 16.938], [6.916, 3.632, 16.75], [8.047, 0.311, 23.714], [9.56, 6.746, 16.819], [8.37, 1.286, 18.534], [4.211, 1.898, 17.943], [2.796, 7.309, 23.716], [3.123, 2.064, 21.902], [9.648, 3.533, 19.923], [8.373, 9.063, 21.903], [6.759, 10.311, 16.128], [2.797, 3.811, 23.717], [2.888, 7.317, 16.208], [9.487, 0.313, 22.19], [4.397, 0.29, 20.162], [5.378, 1.985, 19.635], [6.954, 0.625, 19.889], [4.237, 0.313, 22.19], [5.605, 0.316, 23.664], [0.402, 5.567, 21.709], [8.374, 2.063, 21.901], [5.605, 7.315, 23.667], [0.142, 9.176, 19.58], [0.402, 9.065, 21.707], [2.805, 10.117, 17.064], [7.48, 4.161, 14.718], [6.902, 5.561, 23.293], [5.652, 9.065, 21.708], [3.864, 5.432, 18.247], [6.683, 5.243, 18.006], [8.047, 3.811, 23.716], [0.723, 2.188, 19.651], [6.368, 8.427, 15.483], [8.751, 7.118, 14.057], [7.183, 8.522, 13.431], [4.478, 7.762, 15.17], [0.142, 8.06, 13.613], [2.957, 3.975, 16.786], [1.303, 5.525, 17.644], [8.815, 5.706, 18.741], [8.898, 2.073, 13.921], [5.025, 3.738, 15.98], [10.323, 0.976, 14.917], [5.203, 6.266, 14.266], [0.69, 6.272, 14.592], [5.302, 9.152, 18.105], [9.546, 0.363, 20.044], [10.058, 2.509, 12.083], [7.668, 1.668, 16.499], [2.409, 1.837, 16.137], [7.619, 10.417, 14.32], [3.322, 9.261, 19.096], [5.174, 4.166, 13.907]]}, "structure_after_r2SCAN": {"cell_angstrom": [10.5, 10.5, 29.0], "elements": "O Si Si O O Si Si O O Si O O Si O O O O O Si O O O O O O O O O Si O O Si O O O Si Si O O O Si O O O Si O O Si O O Si Si Si O Si O O O O Si O O Si Si Si O Si Si O O O O O O Hf O Hf Hf O O O O Hf Hf O Hf O O O O O O Hf Hf O O Hf Hf O O Hf O O Hf Hf O O O O Hf Hf O O Hf O O Hf O O O O O Hf O O Hf O Hf O Hf O O O O Hf O O O Hf O O O O Hf O O Dy Zr Zr Dy O Dy Dy O O O O O O O O O O Dy Dy", "tags": "011101000001011010001111010101010000000011110111101000111001010111011001112211222121221112221211221122122221111211211122121212111222221211221121111111111111111111111", "positions_angstrom": [[0.079, 10.281, 7.636], [9.265, 1.981, 10.782], [8.01, 5.74, 10.354], [9.359, 5.144, 11.073], [1.404, 2.57, 7.432], [7.206, 3.283, 9.018], [5.028, 10.358, 7.0], [2.867, 2.865, 5.322], [10.083, 4.404, 7.655], [9.795, 4.608, 6.044], [2.537, 8.238, 8.404], [8.662, 2.906, 9.587], [1.362, 2.436, 5.81], [4.083, 8.747, 13.497], [5.78, 0.096, 11.081], [9.0, 10.304, 5.476], [9.121, 8.494, 11.962], [5.268, 10.115, 8.579], [1.043, 3.939, 8.232], [8.203, 4.44, 5.693], [8.418, 9.488, 9.445], [6.628, 6.05, 11.296], [5.079, 0.241, 15.407], [0.299, 8.716, 9.984], [4.459, 1.349, 6.696], [1.79, 7.995, 12.312], [0.972, 0.906, 5.42], [5.677, 8.017, 9.995], [0.024, 10.211, 5.998], [5.703, 2.506, 12.513], [4.045, 9.175, 6.467], [6.296, 1.634, 11.324], [6.815, 3.069, 7.476], [0.403, 8.743, 5.477], [2.076, 5.134, 7.837], [9.358, 0.05, 8.688], [3.682, 5.298, 8.059], [0.218, 3.483, 5.283], [10.279, 6.094, 5.594], [7.656, 1.917, 5.357], [5.175, 6.561, 10.542], [3.626, 9.268, 10.847], [1.255, 4.946, 12.229], [0.923, 3.799, 9.831], [0.621, 7.326, 6.217], [4.387, 5.518, 9.549], [2.819, 4.27, 14.335], [5.054, 9.546, 10.086], [8.578, 7.099, 9.766], [2.228, 7.192, 6.006], [3.366, 8.262, 12.132], [4.264, 2.882, 6.168], [7.805, 0.562, 6.222], [8.265, 0.832, 7.767], [1.345, 4.654, 13.83], [6.132, 2.474, 9.914], [7.269, 4.903, 9.201], [6.435, 10.212, 6.218], [4.238, 3.925, 7.425], [0.496, 5.029, 10.821], [4.31, 6.599, 7.305], [1.114, 6.34, 10.044], [3.308, 7.849, 7.015], [3.829, 0.67, 16.33], [1.132, 7.665, 9.087], [10.042, 0.876, 9.896], [7.058, 3.302, 5.905], [9.231, 8.446, 10.365], [4.106, 6.835, 11.713], [5.545, 3.432, 5.288], [0.199, 7.421, 7.802], [7.914, 1.395, 11.575], [1.74, 7.409, 18.668], [7.11, 2.437, 18.28], [4.442, 3.529, 21.824], [0.56, 3.532, 23.298], [6.56, 8.885, 19.113], [1.081, 7.191, 16.556], [5.858, 5.284, 21.341], [3.328, 5.279, 21.536], [3.002, 0.028, 23.346], [9.788, 7.168, 19.689], [7.106, 1.778, 22.924], [2.268, 5.393, 19.084], [8.579, 5.279, 21.536], [7.107, 8.778, 22.924], [7.08, 6.961, 19.271], [0.305, 9.032, 17.273], [10.515, 1.318, 17.458], [8.251, 7.028, 23.348], [5.811, 3.532, 23.296], [5.855, 1.782, 21.339], [0.964, 0.115, 16.055], [1.857, 8.777, 22.926], [4.93, 3.557, 19.767], [7.92, 9.676, 17.487], [1.856, 5.278, 22.926], [4.443, 7.029, 21.825], [0.846, 8.682, 14.964], [10.584, 3.768, 14.378], [1.856, 1.778, 22.924], [0.561, 0.032, 23.297], [4.285, 7.019, 19.746], [9.694, 3.529, 21.824], [9.693, 7.031, 21.824], [0.56, 7.034, 23.3], [0.606, 1.783, 21.34], [2.152, 3.312, 18.918], [1.767, -0.097, 19.254], [9.286, 5.16, 15.129], [5.561, 5.487, 19.191], [3.329, 8.778, 21.536], [8.95, 4.036, 16.75], [7.033, 3.409, 16.446], [8.252, 0.028, 23.347], [9.632, 6.516, 16.635], [8.517, 0.978, 18.166], [4.363, 1.559, 17.585], [3.001, 7.026, 23.349], [3.328, 1.781, 21.535], [9.835, 3.263, 19.612], [8.578, 8.78, 21.536], [6.97, 10.138, 15.685], [3.002, 3.528, 23.35], [3.044, 7.034, 16.11], [9.692, 0.03, 21.823], [4.663, -0.127, 19.748], [5.543, 1.678, 19.275], [7.124, 0.317, 19.535], [4.442, 0.03, 21.823], [5.81, 0.033, 23.297], [0.608, 5.284, 21.342], [8.579, 1.78, 21.534], [5.81, 7.032, 23.3], [0.261, 8.891, 19.246], [0.607, 8.782, 21.34], [2.975, 9.799, 16.622], [7.567, 4.075, 14.515], [7.107, 5.278, 22.926], [5.857, 8.782, 21.341], [3.899, 5.176, 18.034], [6.782, 4.971, 17.724], [8.252, 3.528, 23.348], [0.856, 1.874, 19.274], [6.623, 8.223, 15.334], [8.871, 6.782, 13.88], [7.177, 7.941, 13.294], [4.587, 7.841, 15.256], [0.145, 7.85, 13.403], [3.058, 3.676, 16.584], [1.357, 5.218, 17.351], [8.882, 5.477, 18.49], [8.938, 1.798, 13.792], [5.116, 3.581, 15.765], [10.475, 0.642, 14.534], [5.392, 6.412, 14.121], [0.826, 6.11, 14.511], [5.312, 8.731, 17.619], [9.719, 0.116, 19.675], [10.058, 2.539, 12.014], [7.873, 1.498, 16.042], [2.556, 1.567, 15.79], [7.761, 10.112, 13.913], [3.394, 8.944, 18.703], [5.198, 4.262, 13.773]]}, "notes_on_the_results": {"known_limit": "Where our DFT code holds a lanthanide's 4f shell in the core, it uses pslibrary's PAW files with an added f projector. That projector was set by agreement with VASP, so a repeat in VASP isn't wholly independent. "}, "run_times": ["melt and quench of 2 cells with the learned potential PET-MAD, 64 runs (165 atoms): 3,005 to 5,240 s each on 4 vCPUs (AMD EPYC).", "r²SCAN relaxation in our DFT code, 128 runs (165 atoms): 149 to 958 s each on 16 vCPUs (AMD EPYC, Intel Xeon).", "HSE06 single point in our DFT code, 4 runs (165 atoms): 611 to 1,019 s each on 16 vCPUs (AMD EPYC, Intel Xeon)."]}